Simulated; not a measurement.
{"formula": "La3MgAlS7", "space_group": "P6_3", "property": "spin–orbit splittings at the band edges", "method": {"name": "r²SCAN with spin–orbit coupling", "program": "dft", "known_error": "In our tests on 11 semiconductors with no atom heavier than tellurium, r²SCAN's split-off energies were typically 5% under the measured ones (in Carrier and Wei, arXiv:cond-mat/0403409), while its gaps are usually too narrow, and its spin splittings have had only one test against measurement (Sakano et al., arXiv:1205.3005)."}, "notes": ["The bands, and so the gap, were made self-consistent with spin–orbit coupling, with no atom moved.", "Coordinates of k are in the reciprocal axes of the conventional cell.", "The remaining notes are on the crystal's structure and ground state.", "The gap in r²SCAN is typically 20 to 30% too narrow, by our tests."], "structure": {"cell": {"a": 10.253, "c": 6.111}, "sites": [["La", "6c", 0.139, 0.3759, 0], ["Mg", "2a", 0, 0, 0.2898], ["Al", "2b", "1/3", "2/3", 0.4203], ["S", "2b", "1/3", "2/3", 0.7837], ["S", "6c", 0.0882, 0.234, 0.5463], ["S", "6c", 0.1032, 0.5836, 0.2743]], "relaxed_in": "r²SCAN", "starting_structure": "a calculated one from the Materials Project"}, "values": {"r²SCAN_gap_without_the_coupling_eV": 2.77, "r²SCAN_gap_with_the_coupling_eV": 2.73, "valence_top_at": "near k = (0, 0, 0.02)", "conduction_bottom_at": "K", "valence_split_off_energy_eV": 0.13, "valence_spin_splitting_meV": 3, "valence_spin_splitting_coefficient_α_eV_Å": 0.1, "conduction_spin_splitting_meV": 0}, "ground_state": {"method": "r²SCAN", "program": "dft", "energy_above_hull_meV_per_atom": 0, "magnetic_order": "none"}, "notes_on_the_results": {"notes": ["Without the coupling, the valence edge at Γ has three levels within 50 meV. With it, the second pair of levels there lies 38 meV lower than the first, and the third 158 meV lower. That fits one threefold level which the crystal field has split, with a split-off energy of 132 meV, though the levels' orbitals weren't examined.", "Without the coupling, the conduction edge isn't a threefold level that lies clear of the other bands, so it gets no split-off energy.", "Spins at the valence edge: the band's two branches lie 3.3 meV apart. The edge lies 0.016 Å⁻¹ from Γ, where time reversal makes them meet, and under 1 meV higher than the band there. Near Γ they part by 2αk, with a linear coefficient α of 0.10 eV Å along [0 0 1] and next to nothing across it. The spins keep mostly to one axis, along [0 0 1]. Their component along it makes up 100% of their squared length, with each direction of k weighted by its splitting squared.", "Spins at the conduction edge: the band's two branches lie within 1 meV of each other. The edge is a valley away from the k-points at which time reversal makes them meet, so it has no Rashba coefficient."]}, "run_times": {"this_property": ["r²SCAN+SOC single point with band energies (24 atoms, 36 k-points, with a search for the band edges): 14 min on 16 vCPUs (AMD EPYC)."]}}